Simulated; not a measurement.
{"material": "amorphous Si₃₄Al₂₃B₂₂Li₂₁ oxide", "family": "silicate glasses and oxynitrides", "design": {"base": "Si", "second": "Al", "second_percent": 23, "third": "Li", "third_percent": 21, "fourth": "B", "fourth_percent": 22, "nitrogen": 0}, "nominal_atomic_percent": {"Al": 9.35, "B": 8.94, "Li": 8.54, "O": 59.35, "Si": 13.82}, "method": "One cell of this glass, which learned potentials quenched from the melt and DFT then relaxed. One cell's values scatter about the glass's. Springs kept the hot anions from pairing. So fast a quench leaves more disorder than a real glass has, and the composition may really crystallise or unmix. VASP then calculated the cells in r²SCAN+rVV10 at one k-point, without spin. A cell counts as relaxed if no force is over 0.15 eV/Å. A learned potential proposes how the ions follow a strain or a field, and directions in which it slides are pinned. That can leave one cell's modulus a fifth too high. The moduli are Voigt's averages, an upper bound. Neighbours are counted within 1.32 times the cation's usual distance to its three nearest anions, and their means are over the cations. The mean bond length averages each kind of bond's median. The formation energy is from the elements' crystals and molecules, whose runs had their own cutoff and k-meshes, with no correction. The electrons' responses are plain r²SCAN's. The spectrum is of independent electrons on a finer mesh, with the empty bands raised by HSE06's shift. Tauc's line is fitted where α is 30,000 to 200,000 per cm, and no gap is given where it ends well below the cells' lowest transitions. The index is at 633 nm, from ε∞ in a finite field, with that spectrum's dispersion.", "check_against_measurements": {"summary": "Against measurements on dense films and bulk glasses of oxides and oxynitrides, this method's mean error, and its root-mean-square error in a change, were: density 1% low and 5% (45 cases); Young's modulus 18% low and 21% (29 cases); index 1% high and 3% (34 cases); dielectric constant κ 3% low and 37% (76 cases); Tauc gap 13% low and 23% (31 cases, and 1 with no value). Over amorphous materials of all sorts, they were 1% high and 2% for 50 bond lengths, and 1% high and 13% for 53 coordination numbers. No formation energy or thermal conductivity was compared.", "properties": {"density": {"bar": "met", "least_change_taken_as_resolved": "12%"}, "Young's modulus": {"bar": "missed, with an error in a change of 21% (23% among films), against a bar of 11% and 64% for predicting no change", "least_change_taken_as_resolved": "26%"}, "refractive index": {"bar": "missed, with an error in a change of 4.1% among films, against a bar of 3.5% and 19% for predicting no change", "least_change_taken_as_resolved": "7%"}, "dielectric constant κ": {"bar": "missed, with an error in a change of 37% (45% among films), against a bar of 15% and 90% for predicting no change", "least_change_taken_as_resolved": "57%"}, "Tauc gap": {"bar": "missed, with an error in a change of 23%, against a bar of 9% and 39% for predicting no change", "least_change_taken_as_resolved": "26%"}, "mean bond length": {"bar": "missed, with an error in a change of 2.7% among films, against a bar of 2% and 22% for predicting no change", "least_change_taken_as_resolved": "4%"}, "mean coordination number": {"bar": "missed, with an error in a change of 13% (15% among films), against a bar of 10% and 69% for predicting no change", "least_change_taken_as_resolved": "17%"}}}, "atoms_in_the_cell": {"Al": 10, "B": 9, "Li": 9, "O": 61, "Si": 14}, "density_g_per_cm3": 2.253, "youngs_modulus_gpa": 63.777, "mean_coordination": 3.81, "mean_bond_length_angstrom": 1.708, "formation_energy_ev_per_atom": -2.868, "static_dielectric_constant": 5.15, "refractive_index": 1.507, "tauc_gap_ev": 7.051, "bulk_modulus_gpa": 39.438, "shear_modulus_gpa": 25.916, "electronic_dielectric_constant": 2.244, "hse06_gap_between_levels_at_gamma_ev": 6.025, "failures": [], "structure_from_the_learned_potential": {"cubic_cell_side_angstrom": 11.002, "positions_angstrom": {"Al": [[9.602, 10.597, 7.949], [7.358, 8.263, 8.057], [2.565, 7.577, 10.214], [9.15, 1.45, 5.263], [5.803, 7.446, 4.243], [1.569, 9.301, 1.46], [7.802, 5.778, 8.814], [5.14, 5.541, 7.384], [2.403, 5.478, 6.162], [6.347, 10.183, 0.623]], "B": [[6.157, 4.853, 5.358], [3.959, 3.143, 8.473], [3.76, 10.938, 1.956], [4.947, 1.063, 3.883], [10.28, 10.107, 0.834], [8.18, 6.186, 3.593], [5.333, 9.216, 6.298], [7.287, 3.121, 4.11], [2.189, 2.828, 10.04]], "Li": [[1.148, 1.17, 1.802], [6.236, 7.186, 1.646], [3.906, 10.174, 10.165], [0.772, 7.796, 3.892], [10.661, 10.503, 3.68], [10.416, 4.061, 6.885], [6.392, 2.386, 6.617], [8.777, 9.654, 5.297], [0.193, 8.55, 9.517]], "O": [[6.031, 9.442, 7.517], [1.7, 8.221, 6.778], [4.379, 4.416, 8.551], [8.606, 5.371, 2.572], [1.843, 4.141, 9.976], [1.289, 1.917, 10.577], [10.624, 0.568, 8.932], [9.569, 9.411, 10.864], [1.35, 4.797, 7.384], [5.955, 8.917, 5.167], [3.445, 8.422, 8.919], [10.578, 6.862, 6.518], [10.557, 9.138, 7.809], [3.981, 9.174, 6.414], [7.279, 7.163, 3.335], [7.131, 8.543, 0.556], [10.773, 9.034, 5.048], [7.78, 2.555, 5.241], [9.627, 2.484, 10.333], [6.335, 6.633, 8.241], [9.422, 7.052, 0.814], [1.557, 8.87, 10.796], [1.587, 6.098, 4.749], [6.101, 4.249, 6.563], [2.723, 5.515, 2.452], [5.848, 10.505, 9.95], [10.589, 0.419, 0.61], [1.092, 3.709, 3.586], [7.469, 0.184, 1.477], [8.81, 6.019, 4.791], [8.795, 0.381, 3.824], [2.213, 8.106, 2.553], [6.15, 0.434, 3.768], [4.726, 10.241, 1.292], [6.582, 4.315, 4.174], [10.251, 4.566, 0.69], [4.743, 1.937, 4.931], [5.693, 6.16, 5.433], [2.105, 2.067, 5.424], [8.347, 7.456, 9.449], [10.509, 2.597, 5.449], [3.393, 2.431, 9.568], [3.504, 4.277, 5.556], [10.857, 9.524, 1.921], [4.725, 7.279, 2.877], [3.945, 0.838, 2.988], [1.34, 6.613, 9.399], [9.163, 0.19, 6.42], [3.94, 2.384, 7.321], [0.524, 1.122, 3.507], [6.568, 1.156, 7.883], [7.431, 2.496, 2.89], [10.491, 4.64, 9.076], [8.038, 9.954, 8.647], [2.459, 10.799, 1.565], [8.205, 7.953, 6.56], [8.631, 5.401, 7.325], [8.091, 4.66, 10.074], [3.602, 6.563, 7.026], [3.606, 7.071, 0.508], [0.154, 6.07, 2.638]], "Si": [[3.544, 2.684, 5.779], [9.566, 4.08, 10.308], [8.572, 8.114, 10.962], [7.508, 0.845, 2.936], [1.412, 5.262, 3.37], [9.008, 6.571, 6.29], [0.121, 8.411, 6.48], [10.773, 1.353, 10.283], [3.33, 6.997, 2.101], [9.882, 5.762, 1.684], [1.058, 5.102, 8.946], [0.802, 2.331, 4.473], [6.584, 10.775, 8.531], [3.175, 8.138, 7.361]]}}, "structure_relaxed_by_dft": {"cubic_cell_side_angstrom": 10.986, "positions_angstrom": {"Al": [[9.588, 10.581, 7.946], [7.347, 8.256, 8.042], [2.546, 7.566, 10.19], [9.139, 1.445, 5.261], [5.809, 7.445, 4.227], [1.568, 9.283, 1.465], [7.782, 5.773, 8.809], [5.125, 5.548, 7.38], [2.398, 5.477, 6.151], [6.336, 10.156, 0.622]], "B": [[6.147, 4.863, 5.352], [3.959, 3.142, 8.471], [3.757, 10.919, 1.961], [4.946, 1.072, 3.877], [10.263, 10.085, 0.844], [8.179, 6.148, 3.594], [5.339, 9.221, 6.267], [7.286, 3.13, 4.092], [2.183, 2.839, 10.031]], "Li": [[1.158, 1.187, 1.787], [6.257, 7.139, 1.641], [3.9, 10.107, 10.136], [0.734, 7.789, 3.862], [10.635, 10.485, 3.668], [10.359, 4.042, 6.89], [6.382, 2.384, 6.595], [8.727, 9.629, 5.28], [0.175, 8.513, 9.504]], "O": [[6.036, 9.45, 7.491], [1.698, 8.234, 6.762], [4.371, 4.418, 8.542], [8.609, 5.328, 2.573], [1.851, 4.157, 9.96], [1.266, 1.944, 10.577], [10.617, 0.571, 8.92], [9.55, 9.396, 10.854], [1.348, 4.786, 7.366], [5.966, 8.927, 5.135], [3.432, 8.423, 8.905], [10.569, 6.847, 6.518], [10.531, 9.121, 7.804], [3.987, 9.161, 6.387], [7.286, 7.133, 3.331], [7.113, 8.517, 0.562], [10.735, 9.014, 5.036], [7.78, 2.563, 5.225], [9.576, 2.459, 10.331], [6.322, 6.638, 8.229], [9.403, 7.031, 0.818], [1.54, 8.852, 10.785], [1.591, 6.11, 4.741], [6.095, 4.26, 6.559], [2.735, 5.498, 2.452], [5.835, 10.47, 9.937], [10.578, 0.415, 0.622], [1.091, 3.713, 3.599], [7.468, 0.175, 1.462], [8.809, 5.985, 4.792], [8.785, 0.385, 3.818], [2.22, 8.088, 2.549], [6.151, 0.449, 3.754], [4.726, 10.214, 1.308], [6.577, 4.326, 4.163], [10.251, 4.552, 0.675], [4.749, 1.945, 4.928], [5.682, 6.173, 5.428], [2.107, 2.064, 5.425], [8.338, 7.445, 9.436], [10.496, 2.587, 5.456], [3.382, 2.422, 9.557], [3.503, 4.28, 5.548], [10.841, 9.496, 1.931], [4.734, 7.266, 2.861], [3.936, 0.845, 2.99], [1.306, 6.613, 9.378], [9.136, 0.187, 6.418], [3.943, 2.382, 7.314], [0.525, 1.128, 3.497], [6.563, 1.181, 7.901], [7.425, 2.502, 2.87], [10.469, 4.597, 9.053], [8.029, 9.94, 8.644], [2.455, 10.779, 1.563], [8.194, 7.939, 6.545], [8.617, 5.389, 7.327], [8.062, 4.654, 10.071], [3.59, 6.56, 7.022], [3.597, 7.056, 0.491], [0.165, 6.063, 2.623]], "Si": [[3.547, 2.686, 5.774], [9.535, 4.058, 10.293], [8.558, 8.098, 10.948], [7.507, 0.849, 2.917], [1.419, 5.262, 3.369], [8.998, 6.553, 6.284], [0.116, 8.401, 6.472], [10.749, 1.351, 10.279], [3.337, 6.982, 2.089], [9.874, 5.739, 1.678], [1.044, 5.095, 8.925], [0.804, 2.33, 4.475], [6.575, 10.768, 8.523], [3.171, 8.14, 7.342]]}}, "run_times": ["melt and quench on the learned potential PET-MAD-S 1.6 (with VASP's single points, to correct its pressure), 6 runs (99 to 103 atoms): 6,355 to 7,260 s each on 4 vCPUs (AMD EPYC, Intel Xeon).", "r²SCAN+rVV10 relaxation in VASP, 6 runs (99 to 103 atoms): 197 to 333 s each on 16 vCPUs (AMD EPYC).", "r²SCAN response to a field in VASP, 4 runs (99 to 103 atoms): 1,161 to 3,695 s each on 16 vCPUs (AMD EPYC).", "r²SCAN+rVV10 force constants in VASP, 4 runs (99 to 103 atoms): 403 to 644 s each on 16 vCPUs (AMD EPYC, Intel Xeon).", "r²SCAN+rVV10 elastic constants in VASP, 6 runs (99 to 103 atoms): 597 to 985 s each on 16 vCPUs (AMD EPYC, Intel Xeon).", "HSE06 levels in VASP, 4 runs (99 to 103 atoms): 110 to 113 s each on 16 vCPUs (AMD EPYC, Intel Xeon).", "r²SCAN optical spectrum in VASP, 4 runs (99 to 103 atoms): 379 to 592 s each on 16 vCPUs (AMD EPYC, Intel Xeon).", "r²SCAN response to a field in VASP (again, by damped steps, as the Born charges had missed their sum rule) (103 atoms): 1,988 s on 16 vCPUs (AMD EPYC)."]}